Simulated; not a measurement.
{"film": "amorphous In–Ga–Zn oxide (In:Ga:Zn = 1:1:2)", "defect": "an oxygen vacancy", "method": "Plane-wave PAW DFT in VASP 6.6.1, with the potentials In_d, Ga_d_GW, Zn, O and H, at 450 eV, in a periodic amorphous cell of about 72 metal atoms, made self-consistent at the one k-point (¼, ¼, ¼). Each run begins with a rough one in PBEsol, which in a charged cell gives a BRMIX warning, as it starts from neutral atoms. Every run is a single point at a structure that r²SCAN relaxed in our DFT code, in a cell that a learned potential had quenched. A defect's structure is a minimum from a search about one site. It needn't be the lowest there, nor its charge the stable one. The cell has one defect for about 100 O, and a uniform background cancels any charge. Its O are matched to the perfect film's by the least movement, which also names any vacant site, and a distance from the defect is from the nearest of that site and its H. r²SCAN and LAK are meta-GGAs, and HSE06 is a screened hybrid. A shift is a core electron's binding energy, as XPS sees it, less its element's mean in the perfect cell. An initial-state shift has no hole, and is that of the depth of r²SCAN's 1s level, for the metals too. A shift with the hole comes from the cost in total energy of taking an electron from one atom's O 1s, In 3d, Ga 2p or Zn 2p shell and out of the cell, while the valence electrons relax, without spin, and the atoms and the other core electrons are held. That cost less the 1s level's depth is set against its mean over eight O, or two atoms of that metal, drawn at random from the perfect cell, and the difference is added to the initial-state shift. A defect's cell is aligned with the perfect one on the levels of the half of the atoms that lie furthest from the defect. The atoms described are any hydroxyl's O, the nearest metal to any H on metal and, where electrons are trapped, the nearby metal or pair of metals whose spheres gain most s electrons in r²SCAN. Beside an H, those must also match the metals that hold the electrons in our DFT code. If that leaves no O or no metal, the most changed one is added, which is that within 4 Å whose 1s level the defect moves most, up or down. In, Ga and Zn count as bonded to O within 2.65, 2.35 and 2.5 Å, and to H within 2.45, 2.2 and 2.25, and H to O within 1.3.", "film's_making": "The film is modelled by 8 cubic, periodic and stoichiometric cells of 162 atoms, with no surface and no hydrogen of their own. A learned potential cooled each from a melt, at 30 K/ps from 1,900 to 700 K, at no pressure. Most compositions were cooled more slowly, but those like this one then tend to crystallise. r²SCAN relaxed the cells to zero pressure, though a cube keeps a shear stress of about 1 GPa, and aged them: it put a vacancy (neutral, and +2) or a proton at each O, or a hydride beside each metal atom, relaxed, undid that and relaxed again, and kept any form that was over 0.04 eV lower with no O–O or metal–metal bond. A wider search can still find lower ones. A sputtered or ALD film isn't made so, and its structure may differ.", "known_errors": "An initial-state shift can have the wrong sign beside a defect: in our first 450 or so defects, r²SCAN's hole added 0.4 to 1.0 eV at a hydroxyl, and took 0.3 to 1.0 eV from a metal with trapped electrons, 0.2 ± 0.1 from a hydride's metal and 0.1 ± 0.2 from an O beside a vacancy. Beside a charged defect that was alone, with no free carriers, the shifts would be roughly 0.2 eV higher for each positive charge and lower for each negative one, which can be 100% of them, and that isn't added. The few drawn atoms leave the zero of the shifts with a hole unsure by about 0.04 eV, or 8% of a shift of 0.5 eV. In five defects' cells, a cutoff of 600 eV or four k-points moved r²SCAN's shifts by at most 0.01 eV, or 2% of their mean size. Between gases, such shifts were within about 5% of those of PySCF with all electrons, though each metal had only two or three gases. No larger cell was tried, and no second code has repeated a film.", "lab_check": "Against hydroxyls' measured O 1s shifts in eight crystalline hydroxides and oxyhydroxides, r²SCAN's were 14% (0.16 eV) off on average, mostly too small, which passes our bar of 25%. LAK's and HSE06's were 12% off. In amorphous InGaZnO₄, ZnGa₂O₄ and ZnAl₂O₄, seven separations of O 1s from a metal's line, less the same in that metal's own oxide, were 92% (0.23 eV) off in r²SCAN, which misses that bar, though the sources themselves scatter by 0.1 to 0.3 eV. The shifts of metal–metal bonds in GaSe and InSe had the right sign and were 33% too small, but are too few for a test. No shift at a vacancy or a hydride was checked.", "series": "XPS shifts: oxygen vacancies in amorphous In–Ga–Zn oxide (In:Ga:Zn = 1:1:2)", "cell": {"name": "cell 2, site 153", "atoms_with_no_defect": "In18 Ga18 Zn36 O90", "side_Å": 12.79, "film's_density_g/cm³": 5.67}, "charge": "+2", "metals_about_the_vacant_site_in_the_perfect_film": "InGaZn2", "atoms_within_4_Å_of_the_defect_or_described_below,_by_their_numbers_in_this_cell,_xyz_in_Å": "the vacant site: 0.00 0.00 0.00; Zn 40: 0.92 0.38 -1.49; In 8: -2.28 0.41 -0.30; O 74: -1.06 0.21 -2.09; O 109: 1.06 -1.54 -1.55; Zn 59: 0.55 -2.46 0.14; O 97: 2.51 0.63 -0.08; O 123: -2.01 0.21 1.96; Zn 47: -1.18 -1.87 -1.98; O 76: -0.63 -2.38 1.77; O 84: 1.32 1.28 2.49; Ga 27: 2.04 2.11 1.02; O 106: 0.92 3.12 0.07; O 134: -2.05 2.52 -0.14; O 95: -2.76 -1.57 -0.79; Zn 36: 3.06 -0.99 0.92; O 158: 1.46 1.89 -2.59; In 14: -0.83 -1.03 3.29; O 149: 2.19 -2.73 1.14; O 136: -0.87 -3.54 -0.68; Zn 63: -2.60 2.13 1.90; Zn 48: -0.68 3.85 0.79", "about_this_form": ["The film doesn't go back once this defect is undone, so its changes include a lasting rearrangement."], "atoms": [{"line": "O 1s of atom 123", "is": "the most changed O within 4 Å", "neighbours_(and_how_many_O_each_metal_has)": "Zn at 2.00 Å (4 O), In at 2.17 Å (5 O), In at 2.27 Å (5 O), In at 2.28 Å (5 O)", "from_the_defect_Å": 2.82, "in_the_perfect_film": "In at 2.12 Å (6 O), Zn at 2.14 Å (5 O), In at 2.16 Å (5 O), Zn at 2.17 Å (5 O)", "moved_from_there_Å": 0.88, "initial-state_shift_in_r²SCAN_eV": -0.04, "of_which_the_change_from_the_perfect_film_eV": 0.61, "shift_with_the_hole_eV": {"r²SCAN": -0.39, "LAK": -0.39, "HSE06": -0.39}}, {"line": "In 3d of atom 14", "is": "the most changed metal within 4 Å", "neighbours": "O at 2.05, 2.07, 2.17, 2.27 and 2.42 Å; nearest metal Zn at 3.10 Å", "from_the_defect_Å": 3.54, "in_the_perfect_film": "O at 2.06, 2.10, 2.12, 2.28, 2.38 and 2.49 Å; nearest metal Zn at 2.93 Å", "moved_from_there_Å": 0.37, "initial-state_shift_in_r²SCAN_eV": 0.29, "of_which_the_change_from_the_perfect_film_eV": 0.4, "shift_with_the_hole_eV": {"r²SCAN": 0.21, "LAK": 0.23, "HSE06": 0.25}}], "other_atoms_within_4_Å": {"columns": "the atom (and its neighbours), its distance from the defect in Å, its initial-state shift in r²SCAN, and the change in that from the perfect film, in eV", "rows": ["Zn 40 (4 O) 1.79 0.34 0.35", "In 8 (5 O) 2.34 0.11 0.04", "O 74 (InZn3, was InGaZn2) 2.35 0.12 0.30", "O 109 (Zn4) 2.43 -0.04 -0.01", "Zn 59 (4 O, was 5 O) 2.53 -0.04 0.13", "O 97 (GaZn3, was GaZn2) 2.58 0.38 0.61", "Zn 47 (5 O, was 4 O) 2.97 0.02 -0.22", "O 76 (In2Zn2) 3.03 -0.23 0.08", "O 84 (Ga2Zn, was InGa2) 3.09 0.10 -0.25", "Ga 27 (4 O) 3.11 0.02 0.22", "O 106 (GaZn2) 3.25 -0.39 -0.04", "O 134 (InZn3) 3.25 -0.04 0.14", "O 95 (In2Zn2, was InZn2) 3.28 -0.18 -0.02", "Zn 36 (4 O) 3.35 0.13 0.30", "O 158 (GaZn3) 3.52 0.50 0.32", "O 149 (InZn3) 3.68 -0.27 -0.07", "O 136 (InZn3) 3.71 -0.62 -0.33", "Zn 63 (4 O, was 5 O) 3.86 0.05 0.25", "Zn 48 (4 O) 3.99 -0.21 0.10"]}, "initial-state_shifts_in_r²SCAN_of_the_cell's_89_O": {"mean_change_from_the_perfect_film_of_the_12_within_4_Å_eV": 0.11, "greatest_eV": {"here": 0.91, "at_the_same_sites_in_the_perfect_film": 0.83}, "number_over_+0.8_eV": {"here": 3, "at_the_same_sites_in_the_perfect_film": 2}}, "rough_addition_to_the_shifts_beside_the_defect_if_it_were_alone,_with_no_background_or_free_carriers,_as_a_point_charge_in_the_film's_calculated_static_permittivity_eV": 0.46, "mean_seconds_for_one_hole_on_16_vCPUs,_with_the_last_two_starting_from_r²SCAN's_orbitals": {"the start in PBEsol": 276, "r²SCAN": 418, "LAK": 520, "HSE06": 2842}, "run_times": ["r²SCAN ground state, with core levels and field gradients, in VASP, 2 runs (161 to 162 atoms): 608 to 616 s each on 16 vCPUs (AMD EPYC, Intel Xeon).", "single points with a core hole in r²SCAN, then LAK, then HSE06, in VASP, 2 runs (161 atoms): 3,541 to 4,575 s each on 16 vCPUs (AMD EPYC).", "LAK ground state, with core levels and field gradients, in VASP (161 atoms): 717 s on 16 vCPUs (Intel Xeon).", "HSE06 ground state, with core levels and field gradients, in VASP (161 atoms): 2,171 s on 16 vCPUs (Intel Xeon)."]}